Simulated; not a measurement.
{"formula": "C2H4Ba2F2O6S2", "space_group": "P2_1/c", "property": "large polarons", "method": {"name": "r²SCAN+rVV10, by Fröhlich's model and Feynman's solution of it, from the band masses, the Born charges and the vibrations at Γ, with the response to a field in r²SCAN", "program": "dft", "known_error": "In our tests on six simple semiconductors and halides, the electrons' coupling lay within 20% of the value that follows from measurements in five (listed by Devreese, arXiv:cond-mat/0004497) and was half of it in CuCl (whose measured phonon we took from memory), and holes, edges of d or f bands and compounds of Pb, Bi or Po weren't tested."}, "notes": ["Masses are in electron masses, at the polar phonons' energy from each band edge, and α is the Fröhlich coupling. The model leaves out short-range forces, which can trap a carrier whatever its α.", "Here k is in the reciprocal vectors of the cell that is given.", "The remaining notes are on the crystal's structure and ground state.", "The gap in r²SCAN+rVV10 is typically 20 to 30% too narrow, by our tests."], "structure": {"cell": {"a": 10.692, "b": 6.62, "c": 6.8, "beta": 106.33}, "sites": [["Ba", "4e", 0.1156, 0.0289, 0.2841], ["H", "4e", 0.4334, 0.5462, 0.6692], ["H", "4e", 0.4404, 0.196, 0.0586], ["C", "4e", 0.441, 0.0337, 0.0326], ["O", "4e", 0.1853, 0.0408, 0.9124], ["O", "4e", 0.2987, 0.7414, 0.3039], ["O", "4e", 0.2991, 0.0958, 0.6576], ["S", "4e", 0.2956, 0.524, 0.3375], ["F", "4e", 0.0176, 0.7264, 0.0052]], "relaxed_in": "r²SCAN+rVV10", "starting_structure": "a measured one from the Crystallography Open Database"}, "values": {"electron_frohlich_coupling": 5.28, "electron_polaron_binding_meV": 189, "electron_polaron_mass_m_e": 4.7, "hole_frohlich_coupling": null, "hole_polaron_binding_meV": null, "hole_polaron_mass_m_e": null, "mean_longitudinal_polar_phonon_meV": 33}, "ground_state": {"method": "r²SCAN+rVV10", "program": "dft", "energy_above_hull_meV_per_atom": 105, "magnetic_order": "none"}, "notes_on_the_results": {"notes": ["ε∞ is 2.57 and ε₀ is 6.84, and 1/ε∞ − 1/ε₀, as a mean over directions, is 0.241. The longitudinal polar modes that screen most lie between 12 and 146 meV. One mean stands for them only roughly.", "Electrons, at Γ: the conductivity mass is 1.0, and α uses ⟨√m⟩² = 1.0. Summed over the polar modes, α is 5.28, and with a mean phonon of 33 meV the length √(ħ/2mω) is 10.7 Å. The polaron is bound by 189 meV, and its mass is 4.7.", "Holes, at a point near k = (0.26, 0.46, 0.03): by our interpolation, one of their bands is flat, or curves the other way, in some direction, so no mass is given, and the model isn't applied.", "Each band within 0.12 eV of an edge is calculated out to 0.4 Å⁻¹ from it, and interpolated smoothly between the calculated directions. The conductivity mass is from the carriers' mean squared speed in those bands, by Boltzmann's weights. Their kT is set to two fifths of the phonons' energy, so that a parabolic band's current would be carried at that energy.", "For the coupling and the range of masses, a band is taken as a parabola in each direction, which understates α and the polaron's mass where it flattens further out. Where it doesn't reach the phonons' energy, the parabola is fitted where it comes nearest to that, and is rough. In the coupling, a split-off band counts by its Boltzmann factor at 300 K, or is left out if it's over 0.04 eV away and flat in some direction. A polaron's mass is the conductivity mass times the factor that Feynman's whole solution gives for the ellipsoid that best fits its band."]}, "run_times": {"this_property": ["r²SCAN+rVV10 finite-difference Γ-point phonons with their ground state (36 atoms, 24 k-points): 6.9 min on 16 vCPUs (Intel Xeon).", "r²SCAN DFPT permittivity and Born charges with their ground state (36 atoms, 24 k-points, further k-points of its own for the field's response): 10 s on 16 vCPUs (AMD EPYC).", "r²SCAN+rVV10 single point with band energies, 3 runs (36 atoms, 24 k-points): from 11 s (bands at 1 k-point) to 77 s (bands at 393 k-points) on 16 vCPUs (Intel Xeon), summing to 2.0 min.", "Together these used 2.4 vCPU-hours."]}}